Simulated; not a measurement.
{"formula": "CsNpSbO6", "space_group": "Imma", "property": "Mössbauer parameters", "of": {"nucleus": "121Sb"}, "method": {"name": "r²SCAN", "program": "dft", "known_error": "In our tests its isomer shifts missed 16 measured ones by 0.5 mm/s on average, and its quadrupole couplings missed 83 measured ones of various elements, three of them Sb's, by 10% in the median."}, "notes": ["The parameters are for atoms at rest. Velocities are for the γ ray of 37.13 keV. They are calculated without the U, on the structure and in the magnetic order that r²SCAN+U gave. The coupling is eQVzz, for the ground level's tabulated quadrupole moment Q of −543 mb (Stone, IAEA, INDC(NDS)-0833, 2021).", "The hyperfine field rests on the calculated magnetic order, leaves out its orbital and dipolar parts, and isn't given as a value. At Sb in Pd₂MnSb it was 15% too large (Phys. Rev. C 13, OSTI 7362589).", "The isomer shift is against InSb, from the density at the nucleus by a straight line that is fitted to the measured shifts of 16 sites. In our tests that line put InSb itself at +0.47 mm/s, and not at zero. How well it ranks similar crystals hasn't been tested.", "Spin–orbit coupling is left out, which can move the gradients at and beside Np and Sb. In our tests it moved some heavy elements' by next to nothing, and Bi's in Bi₂Se₃ by over half.", "The gradients are those of the magnetic state, whose order, uneven filling of the orbitals or slight distortion can give a site a gradient or an asymmetry that the structure's symmetry forbids.", "The remaining notes are on the crystal's structure and ground state.", "The ground state's moments on neptunium are the spins alone, without the orbital moments that spin–orbit coupling brings. The real moments on neptunium, and their order, may be quite different, or they may vanish.", "With spin–orbit coupling a gap in r²SCAN+U is usually too narrow, so it needn't be nearer the real one than the gap without.", "r²SCAN+U can choose the wrong magnetic order, or give one to a crystal that really has none."], "caution": "The crystal's structure or ground state is in some doubt; see the notes after the results.", "values": {"sites": {"Sb": {"isomer_shift_mm_per_s": 8.33, "quadrupole_coupling_mm_per_s": 2.51, "Vzz_1e21_V_per_m2": -5.72, "asymmetry": 0.07, "Vzz_axis": "towards a neighbouring O", "contact_hyperfine_field_T": null}}}, "structure": {"cell": {"a": 7.309, "b": 7.828, "c": 10.725}, "sites": [["Cs", "4e", 0, 0.25, 0.6145], ["Np", "4a", 0, 0, 0], ["Sb", "4c", 0.25, 0.25, 0.25], ["O", "4e", 0, 0.25, 0.3158], ["O", "4e", 0, 0.25, 0.9304], ["O", "16j", 0.1962, 0.0683, 0.1253]], "relaxed_in": "r²SCAN+U (U = 1 eV on Np)", "starting_structure": "a calculated one from the Alexandria database"}, "ground_state": {"method": "r²SCAN+U", "program": "dft", "energy_above_hull_meV_per_atom": 0, "magnetic_order": "antiferromagnetic"}, "notes_on_the_results": {"notes": ["At Sb the calculation gives a contact hyperfine field of zero.", "By Löwdin's projections, Sb's valence shell holds 0.97 s and 1.73 p electrons, of which the p orbital along the axis of Vzz holds 0.57 electrons, and the two across it 0.58 each on average. These counts move charge from anions to cations, so they compare only between sites with like neighbours, and to about 0.03 electron. In our tests an imbalance of under 0.2 electron followed the gradient poorly. In a few test crystals an s electron was worth about −19 mm/s of shift, and a p electron +1.", "The remaining notes are on the crystal's structure and ground state.", "The electrons with a U may settle in several states, and this is the lowest that a search found in this cell."]}, "run_times": {"this_property": ["r²SCAN single point (18 atoms, 45 k-points, spin-polarised): 62 s on 4 vCPUs (Intel Xeon).", "r²SCAN single point, 2 runs (18 atoms, 5×5×5 k-mesh, spin-polarised): 24 to 50 s each on 16 vCPUs.", "r²SCAN single point with electric field gradients (18 atoms, 5×5×5 k-mesh, spin-polarised): 57 s on 16 vCPUs (Intel Xeon).", "Together these used 39 vCPU-minutes."]}}